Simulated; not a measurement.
{"formula": "YPtAu", "space_group": "Cmcm", "property": "optical response and colour of a metal", "method": {"name": "r²SCAN", "program": "dft", "known_error": "In our tests on 21 metals, its reflectance near 633 nm missed the measured one by 4 percentage points in the median, but by 19 to 28 in copper, TiN and AuAl₂, and in an earlier test by 38 in VN."}, "notes": ["The spectrum is that of independent particles, without local fields or spin–orbit coupling. The free electrons' damping isn't calculated, but taken as 0.1 eV. The transitions between bands are smeared by 0.1 eV, and their lifetimes, which would smooth peaks and dips, are left out.", "A reflectance is a flat surface's at normal incidence, and the colour is that of its mirror reflection in daylight. They and ε are means over polarisations. The film is free-standing and has that mean ε, and the sunlight is AM1.5G. The sphere is far smaller than the wavelength, and a value for a range is a mean over photon energy. The dip is the lowest clear local minimum from 390 to 750 nm, and its place is only rough.", "r²SCAN puts the filled d bands of Au too high, so any transitions from them begin too low, in a true metal by some tenths of an eV.", "The lowest plasmon is taken as the first energy at which ε₁ rises through zero with an ε₂ under 2, or under 5 if that zero is sharp. The strongest peak of energy loss can lie far higher. Over 8 eV ε₁ often grazes zero, so the plasmon can be many eV wide, and another zero could have counted. Its energy hasn't been tested against measurement."], "values": {"unscreened_plasma_energy_of_free_electrons_eV": 4.57, "least_unscreened_plasma_energy_over_polarisations_eV": 4.36, "polarisation_of_plasmon_and_onset": "none, as they are those of the mean ε", "lowest_plasmon_eV": 11.14, "interband_onset_eV": null, "reflectance_percent": {"450 nm": 45, "550 nm": 47, "633 nm": 43, "650 nm": 43}, "permittivity_at_633_nm": {"ε1": 4.3, "ε2": 13}, "dip_in_reflectance": {"wavelength_nm": 630, "reflectance_percent": 43}, "interband_ε2": {"0.5 eV": 30, "0.75 eV": 26, "1 eV": 24, "1.25 eV": 20, "1.5 eV": 17, "2 eV": 13, "3 eV": 15, "5 eV": 8.0}, "colour_CIELAB": {"L*": 74, "a*": -4, "b*": 1, "C*": 4}, "sunlight_absorbed_by_an_opaque_piece_percent": 47, "daylight_through_a_10_nm_film_percent": 28, "width_of_hyperbolic_range_eV": 0.0, "absorption_of_a_small_sphere_in_water_um2_per_um3": {"400 to 700 nm": 15, "700 to 1350 nm": 7.5}, "mean_interband_ε2_from_800_to_2500_nm": 23}, "structure": {"cell": {"a": 3.679, "b": 17.412, "c": 3.883}, "sites": [["Y", "4c", 0, 0.1136, 0.25], ["Pt", "4c", 0, 0.4474, 0.25], ["Au", "4c", 0, 0.2881, 0.25]], "relaxed_in": "r²SCAN", "starting_structure": "a calculated one from the Alexandria database"}, "ground_state": {"method": "r²SCAN", "program": "dft", "energy_above_hull_meV_per_atom": 33, "magnetic_order": "none"}, "notes_on_the_results": {"notes": ["The free electrons' plasma energy is 4.57 eV (4.4 along a, 4.6 along b and 4.7 along c). The mean ε₁ first rises through zero at 1.56 eV, but with an ε₂ of 17 that is too damped to count as a plasmon. The lowest zero that is sharp, or has little loss, is the plasmon at 11.14 eV.", "Up to 8 eV, the mean ε₂ of the transitions between bands has local peaks of 31 at 0.6 eV and 16 at 2.3 eV. It is already over 1 at 0.3 eV, the lowest energy that is looked at, so no onset is given. A clear window, in which it stays under 1 just above the plasmon, is looked for only where the plasmon lies under 5 eV.", "At 633 nm, depending on the polarisation, it reflects 40% along a, 43% along b and 46% along c, a contrast of 6 points.", "The absorption of a small sphere of it in water has no strong, clear peak between 0.5 and 5 eV, but rises to 63 μm² per μm³ by 5 eV. The sphere's plasmon needs ε₁ near −3.5 and a small ε₂.", "From 3.02 eV to 4.17 eV, ε₁ is negative for one polarisation and positive for another, and that is the widest of several such stretches. But to count as hyperbolic it has to be larger in size than ε₂ in both, and no such range is 0.05 eV wide. Within that stretch it comes nearest at 3.20 eV, where ε is −2.6 + 13i along a, 4.1 + 10i along b and −1.7 + 14i along c."]}, "run_times": {"this_property": ["r²SCAN single point with independent-particle optics (6 atoms, 560 k-points, 280-point k-mesh for the optics, 107 bands, k·p interpolation between the k-points): 61 s on 4 vCPUs (AMD EPYC)."]}}